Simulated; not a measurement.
{"formula": "Rb6I5Br", "space_group": "C2/m", "property": "refractive index and optical absorption", "method": {"name": "r²SCAN with spin–orbit coupling, by independent particles, with the shift that would give HSE06's gap without the coupling, and without excitons, local fields or phonons", "program": "dft", "known_error": "In our tests it missed 15 measured gaps of compounds of Tl, Pb or Bi by 0.4 eV on average, mostly too low, and eight refractive indices were 4% too high."}, "notes": ["Each transition is smeared by 0.1 eV, which limits how well an onset is placed.", "The onsets rest on HSE06's gap, which is too narrow in such halides, and leave out excitons, which lower a real edge and so take back part of that error. In our tests on five, that gap lay from 1.5 eV under the measured edge of absorption to 0.3 above it.", "The remaining notes are on the crystal's structure and ground state.", "The gap of a halide in r²SCAN+rVV10 is typically 25 to 35% too narrow, by our tests.", "With spin–orbit coupling a gap in r²SCAN+rVV10 is usually too narrow, so it needn't be nearer the real one than the gap without."], "structure": {"cell": {"a": 8.855, "b": 15.332, "c": 8.851, "beta": 109.5}, "sites": [["Rb", "4i", 0.2603, 0, 0.7456], ["Rb", "8j", 0.2418, 0.339, 0.7429], ["I", "2a", 0, 0, 0], ["I", "4g", 0, 0.3293, 0], ["I", "4h", 0, 0.1659, 0.5], ["Br", "2d", 0, 0.5, 0.5]], "relaxed_in": "r²SCAN+rVV10", "starting_structure": "a calculated one from the Alexandria database"}, "values": {"refractive_index_at_long_wavelengths": 1.69, "electronic_permittivity": 2.84, "refractive_index_at_589_nm": 1.72, "birefringence_at_long_wavelengths": 0.0, "birefringence_at_589_nm": 0.0, "abbe_number": 28, "onset_of_direct_absorption_at_1_per_μm_eV": 4.71, "onset_above_band_gap_eV": 0.09, "onset_of_direct_absorption_at_10_per_μm_eV": 5.61, "direct_absorption_at_589_nm_per_μm": 0, "efficiency_of_an_ideal_solar_cell_0.5_μm_thick_by_direct_absorption_percent": 0.0}, "ground_state": {"method": "r²SCAN+rVV10", "program": "dft", "energy_above_hull_meV_per_atom": 4, "magnetic_order": "none"}, "notes_on_the_results": {"notes": ["Every transition is moved up by 0.40 eV, which without the coupling would make the least direct gap 4.93 eV, as in HSE06. The coupling narrows r²SCAN's least direct gap by 0.30 eV, to 4.22 eV, which the shift makes 4.62 eV. It narrows r²SCAN's band gap by 0.30 eV, and the same change turns the 4.93 eV in HSE06 into 4.62 eV.", "Up to 12 eV, the mean ε₂, smoothed by 0.1 eV, has peaks of 4.3 at 6.9 eV and 4.0 at 8.6 eV.", "Without the coupling, by the same functional and shift, absorption would reach 1 per μm at 4.98 eV, which is 0.05 eV above its band gap of 4.93 eV; the index at 589 nm would be 1.72; the Abbe number would be 28.3; a film's efficiency would be 0.0%."]}, "run_times": {"this_property": ["r²SCAN single point, 2 runs (12 atoms): 12 s (3×3×3 k-mesh) and 24 s (80 k-points) on 4 vCPUs (Intel Xeon).", "r²SCAN single point with band energies (12 atoms, 3×3×3 k-mesh, bands at 52 k-points): 11 s on 16 vCPUs (Intel Xeon).", "r²SCAN single point with band energies (12 atoms, 3×3×3 k-mesh, bands at 5 k-points): 10 s on 4 vCPUs (Intel Xeon).", "HSE06 single point with band energies (12 atoms, 12 k-points, bands at 3 k-points): 9 s on 16 vCPUs (AMD EPYC).", "r²SCAN+SOC single point with band energies (12 atoms, 3×3×3 k-mesh, with a search for the band edges over many further k-points): 13 s on 16 vCPUs (AMD EPYC).", "r²SCAN+SOC single point with independent-particle optics (12 atoms, 36 k-points, 288-point k-mesh for the optics, 332 bands): 7.6 min on 16 vCPUs (Intel Xeon).", "r²SCAN single point with independent-particle optics (12 atoms, 36 k-points, 288-point k-mesh for the optics, 166 bands): 33 s on 16 vCPUs (AMD EPYC).", "r²SCAN single point with independent-particle optics (12 atoms, 36 k-points, 166 bands, k·p interpolation between the k-points): 89 s on 4 vCPUs (Intel Xeon).", "Together these used 2.5 vCPU-hours."]}}